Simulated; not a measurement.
{"formula": "YPd5Sn", "space_group": "P4/mmm", "property": "plasma frequency and Fermi velocity", "method": {"name": "r²SCAN", "program": "The DFT code and BoltzTraP2 26.3.1", "known_error": "In our tests on 28 metals, its plasma frequencies missed the measured ones by 13% in the median and were mostly too high, most of all in the magnets Fe and FeSn, at 1.7 and 2.6 times the measured."}, "notes": ["BoltzTraP2 interpolated the bands from 160 irreducible k-points. The sums over the Fermi surface are at 300 K, without spin–orbit coupling. The plasma frequency is Drude's, unscreened. All electrons are taken to have one mean free path λ, which isn't calculated. Correlations that make electrons heavier are left out."], "values": {"plasma_frequency_eV": 4.02, "rms_fermi_velocity_1e5_m_per_s": 7.91, "resistivity_times_mean_free_path_1e-16_ohm_m2": 24.7, "lowest_plasma_frequency_eV": 3.79, "highest_plasma_frequency_eV": 4.14, "resistivity_times_mean_free_path_along_best_axis_1e-16_ohm_m2": 23.8, "resistivity_times_mean_free_path_along_worst_axis_1e-16_ohm_m2": 26.7}, "structure": {"cell": {"a": 4.106, "c": 7.466}, "sites": [["Y", "1a", 0, 0, 0], ["Pd", "1c", 0.5, 0.5, 0], ["Pd", "4i", 0, 0.5, 0.275], ["Sn", "1d", 0.5, 0.5, 0.5]], "relaxed_in": "r²SCAN", "starting_structure": "a calculated one from the Alexandria database"}, "ground_state": {"method": "r²SCAN", "program": "dft", "energy_above_hull_meV_per_atom": 17, "magnetic_order": "none"}, "notes_on_the_results": {"notes": ["The plasma frequency is 4.14 eV in the ab plane and 3.79 along c, with a root mean square of 4.02. On their own k-mesh, these sums have 0.18 states per eV and atom at the Fermi level.", "The resistivity times λ is 23.8 × 10⁻¹⁶ Ω m² in the ab plane and 26.7 along c, with a harmonic mean of 24.7."]}, "run_times": {"this_property": ["r²SCAN single point with band energies, 2 runs (7 atoms, 384 k-points): 13 s (bands at 72 k-points) and 15 s (bands at 160 k-points) on 4 vCPUs (AMD EPYC).", "r²SCAN single point with band energies (7 atoms, 384 k-points, bands at 320 k-points): 8 s on 16 vCPUs (AMD EPYC).", "BoltzTraP2, band interpolation and Boltzmann transport, 2 runs (7 atoms, 4 bands): 10 s (72 irreducible k-points) and 10 s (160 irreducible k-points) on 4 vCPUs (AMD EPYC).", "Together these used 5.3 vCPU-minutes."]}}